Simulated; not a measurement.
{"material": "Co(0001) on Ta₃N₅(110) (pseudobrookite structure)", "family": "metal films on covalent crystals", "design": {"metal": "Co(0001)", "substrate": "Ta3N5(110)"}, "interface": "Co(0001) on Ta₃N₅(110) (pseudobrookite structure)", "metal_structure": "hcp", "model": "A clean film on a clean face, at 0 K. It is strained to a common cell with at least six of its atoms to a layer, and never to a smaller one or a multiple of that, even where the two lattices match, so it usually meets the face at many different sites. The work of adhesion is the work to part them, or twice the metal's surface energy if that is less. The contact angle follows from it by the Young–Dupré equation.", "method": "r²SCAN+rVV10 with PAW at 450 eV, in the DFT code. The learned potential PET-MAD searched for the face's reconstruction and the film's placing, and DFT relaxed the lowest that it found, with the ceramic's lower half held and the film's outer layers rigid. There is no dipole correction. Each material's crystal and surface energy, and an insulator's band edges, were calculated once beforehand, and aren't among this design's timed runs.", "check_against_measurements": {"summary": "This method failed its check. The work of adhesion was compared with published wetting, mostly read at second hand. Nearly all is of liquid drops, whose works were divided by 0.78, the median ratio of the liquids' measured tensions to the calculated surface energies. On 27 pairs, changes were 0.65 J/m² off, where 0.45 was allowed and predicting none gives 0.61, and the values were 0.7 J/m² too high on average, perhaps because the measured faces were oxidised. Changes of metal on one crystal were 0.44 off, against 0.70, and changes of crystal 0.92, against 0.36. The angle was not scored, and the height and the barrier are unchecked. Only six of the listed crystals were compared, and no film of Sb, Bi or a compound.", "properties": {}}, "warnings": ["A barrier below about 1 eV may be no barrier at all, since r²SCAN's Fermi level stops near its own conduction edge, which lies up to 0.8 eV below HSE06's.", "The pair was screened for reactions by a potential with no spin, which can miss this metal's."], "work_of_adhesion_J_per_m2": 2.1, "work_to_part_J_per_m2": 2.1, "work_to_part_before_sides_relax_J_per_m2": 3.0, "work_to_part_by_PET_MAD_J_per_m2": 2.34, "given_back_as_sides_relax_J_per_m2": {"film": 0.12, "ceramic": 0.78}, "contact_angle_degrees": 100, "metal_surface_energy_J_per_m2": 2.55, "ceramic_surface_energy_mean_of_both_faces_J_per_m2": 1.48, "first_layer_above_highest_ceramic_atom_angstrom": 1.46, "first_layer_to_nearest_ceramic_atom": {"Co–N": {"least_angstrom": 1.93, "mean_angstrom": 2.34, "film_atoms": 21, "film_atoms_near_the_least": 13, "near_means_within_angstrom": 0.35}, "Co–Ta": {"least_angstrom": 2.5, "mean_angstrom": 2.9, "film_atoms": 21, "film_atoms_near_the_least": 14, "near_means_within_angstrom": 0.35}}, "in_the_top_angstrom_of_a_cell_of_the_bare_face": "5 N and 3 Ta", "area_angstrom2": 112.4, "film_principal_strains": [0.0499, -0.0306], "angle_as_laid_between_film_shortest_in_plane_bond_and_face_shortest_repeat_degrees": 11.8, "k_mesh": [3, 3, 1], "electron_barrier_with_HSE06_edges_eV": 0.42, "ceramic_HSE06_gap_on_its_mesh_eV": 2.29, "barrier_range_over_the_middle_atoms_eV": 0.18, "barrier_definition": "The bulk's HSE06 conduction edge, lined up on the electrostatic potential at the slab's middle atoms, less the slab's r²SCAN+rVV10 Fermi level. The range is the span of those atoms' line-ups. That span is between single sites of a thin, relaxed slab, and isn't the mean's error. In 173 test designs the innermost atoms alone moved the mean by at most about 0.25 eV.", "bulk_HSE06_and_r2SCAN_edges_seconds_on_16_CPUs": 50, "crystals": ["Ta₃N₅ is indexed in Cmcm, with a = 3.869 Å, b = 10.242 Å, c = 10.269 Å, as DFT relaxed it. It started from the Crystallography Open Database's entry 1005006, which PET-MAD relaxed first."], "structure_relaxed_by_PET_MAD": {"cell_angstrom": [[0.0, -10.948, 0.0], [10.269, -5.474, 0.0], [0.0, 0.0, 27.798]], "elements": ["N", "N", "N", "N", "N", "N", "Ta", "Ta", "Ta", "Ta", "Ta", "Ta", "N", "N", "N", "N", "N", "N", "N", "N", "Ta", "Ta", "Ta", "Ta", "Ta", "Ta", "N", "N", "N", "N", "N", "N", "N", "N", "N", "N", "N", "N", "Ta", "Ta", "Ta", "Ta", "Ta", "Ta", "N", "N", "N", "N", "N", "N", "N", "N", "Ta", "Ta", "Ta", "Ta", "Ta", "Ta", "N", "N", "N", "N", "N", "N", "N", "N", "N", "N", "N", "N", "Ta", "Ta", "Ta", "Ta", "Ta", "Ta", "N", "N", "N", "N", "N", "N", "N", "N", "Ta", "Ta", "Ta", "Ta", "Ta", "Ta", "N", "N", "N", "N", "N", "N", "Co", "Co", "Co", "Co", "Co", "Co", "Co", "Co", "Co", "Co", "Co", "Co", "Co", "Co", "Co", "Co", "Co", "Co", "Co", "Co", "Co", "Co", "Co", "Co", "Co", "Co", "Co", "Co", "Co", "Co", "Co", "Co", "Co", "Co", "Co", "Co", "Co", "Co", "Co", "Co", "Co", "Co", "Co", "Co", "Co", "Co", "Co", "Co", "Co", "Co", "Co", "Co", "Co", "Co", "Co", "Co", "Co", "Co", "Co", "Co", "Co", "Co", "Co", "Co", "Co", "Co", "Co", "Co", "Co", "Co", "Co", "Co", "Co", "Co", "Co", "Co", "Co", "Co", "Co", "Co", "Co", "Co", "Co", "Co"], "positions_angstrom": [[9.493, -10.912, 5.5], [9.493, -5.438, 5.5], [5.909, -10.912, 5.501], [5.909, -5.437, 5.501], [2.567, -6.123, 5.829], [2.567, -11.597, 5.829], [7.702, -6.27, 6.057], [7.702, -11.744, 6.057], [4.515, -6.806, 6.212], [4.515, -12.28, 6.212], [0.618, -6.806, 6.213], [0.618, -1.332, 6.213], [9.014, -7.831, 6.431], [9.014, -13.305, 6.431], [6.388, -7.834, 6.414], [6.388, -13.308, 6.414], [1.207, -8.743, 6.679], [1.207, -3.269, 6.679], [3.927, -8.741, 6.684], [3.927, -3.267, 6.684], [5.742, -9.497, 7.017], [5.742, -4.023, 7.017], [9.66, -9.499, 7.02], [9.66, -14.973, 7.02], [2.567, -10.09, 7.236], [2.567, -4.616, 7.236], [7.701, -10.597, 7.558], [7.701, -5.123, 7.558], [0.718, -5.792, 7.774], [0.718, -11.266, 7.774], [4.414, -5.794, 7.775], [4.414, -11.268, 7.775], [9.506, -9.363, 9.109], [9.506, -14.838, 9.109], [5.898, -9.363, 9.109], [5.898, -3.889, 9.109], [2.567, -10.056, 9.326], [2.567, -4.581, 9.326], [7.701, -10.419, 9.588], [7.701, -4.945, 9.588], [4.518, -5.569, 9.769], [4.518, -11.044, 9.769], [0.617, -5.569, 9.769], [0.617, -11.044, 9.769], [9.046, -6.397, 10.082], [9.046, -11.871, 10.082], [6.357, -6.397, 10.082], [6.357, -11.871, 10.082], [1.228, -7.283, 10.424], [1.211, -1.832, 10.435], [3.912, -7.299, 10.398], [3.896, -12.753, 10.426], [5.762, -8.153, 10.66], [5.753, -13.625, 10.689], [9.64, -8.137, 10.676], [9.637, -13.619, 10.67], [2.571, -8.756, 10.864], [2.578, -3.289, 10.896], [7.706, -9.112, 11.129], [7.685, -14.554, 11.135], [0.754, -9.743, 11.304], [0.798, -4.361, 11.423], [4.389, -9.778, 11.369], [4.37, -4.27, 11.347], [9.512, -8.038, 12.764], [9.524, -13.46, 12.761], [5.936, -8.086, 12.725], [5.839, -13.534, 12.81], [2.553, -8.732, 12.979], [2.534, -3.224, 13.056], [7.737, -9.049, 13.212], [7.68, -14.508, 13.237], [4.527, -9.58, 13.387], [4.5, -4.109, 13.429], [0.582, -9.603, 13.342], [0.576, -4.12, 13.404], [9.046, -10.584, 13.451], [8.986, -5.031, 13.438], [6.4, -10.331, 14.151], [6.298, -4.85, 14.224], [1.18, -5.856, 14.325], [1.169, -11.442, 13.578], [4.026, -6.026, 13.397], [4.041, -11.486, 13.633], [5.772, -6.775, 14.266], [5.825, -12.199, 14.422], [9.612, -6.673, 14.262], [9.563, -12.23, 14.316], [2.713, -7.144, 14.204], [2.58, -1.596, 14.257], [7.717, -7.665, 14.78], [7.732, -13.257, 14.812], [0.671, -8.597, 15.179], [0.472, -2.837, 15.162], [4.367, -8.198, 14.966], [4.208, -3.036, 15.198], [6.171, -16.152, 16.287], [6.713, -7.667, 16.442], [6.863, -10.082, 16.189], [8.995, -8.447, 16.099], [7.664, -12.318, 16.427], [9.57, -10.752, 16.592], [11.514, -9.245, 16.501], [8.01, -14.635, 16.381], [10.073, -13.13, 16.58], [11.944, -11.48, 16.297], [13.994, -20.931, 16.351], [8.626, -16.982, 16.562], [10.508, -15.492, 16.361], [12.37, -13.926, 16.434], [14.409, -12.375, 16.397], [11.044, -17.852, 16.428], [12.942, -16.275, 16.555], [4.521, -9.26, 16.459], [13.479, -18.583, 16.542], [5.044, -11.532, 16.65], [5.568, -13.842, 16.493], [5.61, -6.609, 18.332], [6.047, -8.982, 18.32], [6.614, -11.295, 18.352], [8.395, -9.695, 18.28], [7.071, -13.64, 18.386], [8.995, -12.066, 18.414], [11.021, -10.541, 18.401], [7.47, -15.971, 18.342], [9.434, -14.495, 18.39], [11.516, -12.849, 18.408], [13.427, -11.316, 18.291], [8.046, -7.389, 18.401], [10.022, -16.792, 18.369], [11.889, -15.223, 18.41], [13.883, -13.657, 18.395], [10.385, -19.176, 18.389], [12.411, -17.579, 18.418], [14.328, -15.976, 18.452], [12.927, -19.946, 18.405], [4.606, -12.893, 18.468], [5.094, -15.262, 18.378], [6.085, -16.242, 20.294], [6.574, -7.64, 20.294], [7.063, -9.986, 20.294], [9.019, -8.422, 20.294], [7.552, -12.332, 20.294], [9.508, -10.768, 20.294], [11.464, -9.204, 20.294], [8.041, -14.678, 20.294], [9.997, -13.114, 20.294], [11.953, -11.55, 20.294], [13.909, -20.934, 20.294], [8.53, -17.024, 20.294], [10.486, -15.46, 20.294], [12.442, -13.896, 20.294], [14.398, -12.332, 20.294], [10.975, -17.806, 20.294], [12.931, -16.242, 20.294], [4.618, -9.204, 20.294], [13.42, -18.588, 20.294], [5.107, -11.55, 20.294], [5.596, -13.896, 20.294], [5.596, -6.597, 22.298], [6.085, -8.943, 22.298], [6.574, -11.289, 22.298], [8.53, -9.725, 22.298], [7.063, -13.635, 22.298], [9.019, -12.071, 22.298], [10.975, -10.507, 22.298], [7.552, -15.981, 22.298], [9.508, -14.417, 22.298], [11.464, -12.853, 22.298], [13.42, -11.289, 22.298], [8.041, -7.379, 22.298], [9.997, -16.763, 22.298], [11.953, -15.199, 22.298], [13.909, -13.635, 22.298], [10.486, -19.11, 22.298], [12.442, -17.545, 22.298], [14.398, -15.981, 22.298], [12.931, -19.892, 22.298], [4.618, -12.853, 22.298], [5.107, -15.199, 22.298]]}, "structure_relaxed_by_DFT": {"cell_angstrom": [[0.0, -10.948, 0.0], [10.269, -5.474, 0.0], [0.0, 0.0, 27.798]], "elements": ["N", "N", "N", "N", "N", "N", "Ta", "Ta", "Ta", "Ta", "Ta", "Ta", "N", "N", "N", "N", "N", "N", "N", "N", "Ta", "Ta", "Ta", "Ta", "Ta", "Ta", "N", "N", "N", "N", "N", "N", "N", "N", "N", "N", "N", "N", "Ta", "Ta", "Ta", "Ta", "Ta", "Ta", "N", "N", "N", "N", "N", "N", "N", "N", "Ta", "Ta", "Ta", "Ta", "Ta", "Ta", "N", "N", "N", "N", "N", "N", "N", "N", "N", "N", "N", "N", "Ta", "Ta", "Ta", "Ta", "Ta", "Ta", "N", "N", "N", "N", "N", "N", "N", "N", "Ta", "Ta", "Ta", "Ta", "Ta", "Ta", "N", "N", "N", "N", "N", "N", "Co", "Co", "Co", "Co", "Co", "Co", "Co", "Co", "Co", "Co", "Co", "Co", "Co", "Co", "Co", "Co", "Co", "Co", "Co", "Co", "Co", "Co", "Co", "Co", "Co", "Co", "Co", "Co", "Co", "Co", "Co", "Co", "Co", "Co", "Co", "Co", "Co", "Co", "Co", "Co", "Co", "Co", "Co", "Co", "Co", "Co", "Co", "Co", "Co", "Co", "Co", "Co", "Co", "Co", "Co", "Co", "Co", "Co", "Co", "Co", "Co", "Co", "Co", "Co", "Co", "Co", "Co", "Co", "Co", "Co", "Co", "Co", "Co", "Co", "Co", "Co", "Co", "Co", "Co", "Co", "Co", "Co", "Co", "Co"], "positions_angstrom": [[9.493, -10.912, 5.5], [9.493, -5.438, 5.5], [5.909, -10.912, 5.501], [5.909, -5.437, 5.501], [2.567, -6.123, 5.829], [2.567, -11.597, 5.829], [7.702, -6.27, 6.057], [7.702, -11.744, 6.057], [4.515, -6.806, 6.212], [4.515, -12.28, 6.212], [0.618, -6.806, 6.213], [0.618, -1.332, 6.213], [9.014, -7.831, 6.431], [9.014, -13.305, 6.431], [6.388, -7.834, 6.414], [6.388, -13.308, 6.414], [1.207, -8.743, 6.679], [1.207, -3.269, 6.679], [3.927, -8.741, 6.684], [3.927, -3.267, 6.684], [5.742, -9.497, 7.017], [5.742, -4.023, 7.017], [9.66, -9.499, 7.02], [9.66, -14.973, 7.02], [2.567, -10.09, 7.236], [2.567, -4.616, 7.236], [7.701, -10.597, 7.558], [7.701, -5.123, 7.558], [0.718, -5.792, 7.774], [0.718, -11.266, 7.774], [4.414, -5.794, 7.775], [4.414, -11.268, 7.775], [9.506, -9.363, 9.109], [9.506, -14.838, 9.109], [5.898, -9.363, 9.109], [5.898, -3.889, 9.109], [2.567, -10.056, 9.326], [2.567, -4.581, 9.326], [7.701, -10.419, 9.588], [7.701, -4.945, 9.588], [4.518, -5.569, 9.769], [4.518, -11.044, 9.769], [0.617, -5.569, 9.769], [0.617, -11.044, 9.769], [9.046, -6.397, 10.082], [9.046, -11.871, 10.082], [6.357, -6.397, 10.082], [6.357, -11.871, 10.082], [1.23, -7.297, 10.377], [1.22, -1.836, 10.409], [3.916, -7.304, 10.391], [3.898, -12.766, 10.408], [5.754, -8.137, 10.696], [5.741, -13.613, 10.706], [9.659, -8.134, 10.687], [9.652, -13.611, 10.688], [2.562, -8.737, 10.877], [2.578, -3.283, 10.917], [7.7, -9.096, 11.114], [7.696, -14.557, 11.119], [0.752, -9.774, 11.316], [0.768, -4.359, 11.392], [4.371, -9.803, 11.355], [4.372, -4.298, 11.335], [9.518, -8.033, 12.733], [9.564, -13.456, 12.74], [5.888, -8.039, 12.747], [5.826, -13.501, 12.779], [2.551, -8.681, 12.929], [2.551, -3.249, 13.0], [7.698, -9.043, 13.181], [7.699, -14.49, 13.201], [4.497, -9.634, 13.369], [4.55, -4.106, 13.41], [0.614, -9.606, 13.368], [0.602, -4.141, 13.416], [9.044, -10.534, 13.635], [9.028, -4.969, 13.683], [6.363, -10.469, 13.75], [6.369, -4.945, 13.946], [1.201, -5.837, 14.297], [1.192, -11.436, 13.701], [3.988, -6.002, 13.538], [3.918, -11.432, 13.878], [5.768, -6.766, 14.298], [5.792, -12.193, 14.38], [9.644, -6.734, 14.241], [9.599, -12.254, 14.311], [2.679, -7.192, 14.265], [2.51, -1.79, 14.375], [7.725, -7.683, 14.742], [7.714, -13.16, 14.703], [0.794, -8.535, 15.122], [0.648, -2.833, 15.063], [4.253, -8.348, 15.036], [4.289, -3.057, 15.15], [6.283, -16.278, 16.65], [6.815, -7.698, 16.548], [7.233, -10.078, 16.671], [9.14, -8.496, 16.334], [7.705, -12.386, 16.477], [9.622, -10.82, 16.755], [11.584, -9.267, 16.633], [8.15, -14.717, 16.634], [10.183, -13.199, 16.661], [12.058, -11.544, 16.58], [14.074, -21.008, 16.52], [8.71, -17.035, 16.706], [10.666, -15.525, 16.528], [12.57, -14.004, 16.485], [14.57, -12.411, 16.552], [11.165, -17.846, 16.579], [13.151, -16.334, 16.726], [4.803, -9.311, 16.617], [13.637, -18.658, 16.682], [5.303, -11.576, 16.792], [5.67, -13.959, 16.616], [5.694, -6.76, 18.526], [6.158, -9.082, 18.56], [6.728, -11.439, 18.602], [8.619, -9.822, 18.572], [7.131, -13.772, 18.538], [9.092, -12.24, 18.57], [11.071, -10.663, 18.608], [7.616, -16.116, 18.608], [9.58, -14.598, 18.54], [11.586, -12.996, 18.54], [13.515, -11.452, 18.514], [8.131, -7.53, 18.532], [10.11, -16.922, 18.573], [12.011, -15.345, 18.54], [13.971, -13.802, 18.535], [10.55, -19.262, 18.523], [12.521, -17.708, 18.591], [14.478, -16.127, 18.654], [13.009, -20.071, 18.544], [4.715, -13.006, 18.625], [5.16, -15.362, 18.538], [6.266, -16.248, 20.59], [6.755, -7.646, 20.59], [7.244, -9.992, 20.59], [9.2, -8.428, 20.59], [7.733, -12.338, 20.59], [9.689, -10.774, 20.59], [11.645, -9.21, 20.59], [8.222, -14.684, 20.59], [10.178, -13.12, 20.59], [12.134, -11.556, 20.59], [14.09, -20.941, 20.59], [8.711, -17.03, 20.59], [10.667, -15.466, 20.59], [12.623, -13.902, 20.59], [14.579, -12.338, 20.59], [11.156, -17.813, 20.59], [13.112, -16.248, 20.59], [4.799, -9.21, 20.59], [13.601, -18.595, 20.59], [5.288, -11.556, 20.59], [5.777, -13.902, 20.59], [5.777, -6.604, 22.594], [6.266, -8.95, 22.594], [6.755, -11.296, 22.594], [8.711, -9.732, 22.594], [7.244, -13.642, 22.594], [9.2, -12.078, 22.594], [11.156, -10.514, 22.594], [7.733, -15.988, 22.594], [9.689, -14.424, 22.594], [11.645, -12.86, 22.594], [13.601, -11.296, 22.594], [8.222, -7.386, 22.594], [10.178, -16.77, 22.594], [12.134, -15.206, 22.594], [14.09, -13.642, 22.594], [10.667, -19.116, 22.594], [12.623, -17.552, 22.594], [14.579, -15.988, 22.594], [13.112, -19.898, 22.594], [4.799, -12.86, 22.594], [5.288, -15.206, 22.594]]}, "run_times": ["search of a film's placings with PET-MAD (180 atoms): 340 s on 16 vCPUs (AMD EPYC).", "r²SCAN+rVV10 relaxation of a slab (180 atoms): 3,029 s on 60 vCPUs (AMD EPYC).", "r²SCAN+rVV10 relaxation of a slab, 4 runs (84 to 96 atoms): 147 to 3,245 s each on 16 vCPUs (AMD EPYC, Intel Xeon).", "r²SCAN+rVV10 levels of a slab (180 atoms): 608 s on 60 vCPUs (Intel Xeon)."]}